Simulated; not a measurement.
{"formula": "Sr2Au3Ga4Si", "space_group": "P-4m2", "property": "Bader charges", "method": {"name": "r²SCAN, with Bader's analysis of the density", "program": "our DFT code", "known_error": "In our tests on over 100 crystals, our DFT code's and VASP's mean charges of an element differed by 0.01 e in the median, and by about 0.3 e at most, in perchlorates, where our DFT code's match a calculation with all the electrons."}, "notes": ["Sites are numbered by element in the order of the structure's list, and are given only where an element's atoms differ by 0.05 e or more.", "A Bader charge is not an oxidation state: in a salt it's usually smaller, and in an alloy it also counts how the atoms share the space.", "Our own script averages the atoms' charges, and gives any maximum of the density on a bond between two like atoms of a non-metal or metalloid to those atoms.", "Electrons between the atoms, as in an electride, count as an atom's unless the density has a maximum there.", "The values leave out spin–orbit coupling."], "structure": {"cell": {"a": 4.406, "c": 10.812}, "sites": [["Sr", "2g", 0, 0.5, 0.2482], ["Au", "1a", 0, 0, 0], ["Au", "2g", 0, 0.5, 0.6311], ["Ga", "1c", 0.5, 0.5, 0.5], ["Ga", "1d", 0, 0, 0.5], ["Ga", "2g", 0, 0.5, 0.8683], ["Si", "1b", 0.5, 0.5, 0]], "relaxed_in": "r²SCAN", "starting_structure": "a calculated one from the Alexandria database"}, "values": {"mean_charges_e": {"Sr": 1.42, "Au": -1.17, "Ga": 0.26, "Si": -0.39}, "charges_of_unlike_sites_e": {"Au1": -0.98, "Au2": -1.26, "Ga1": 0.35, "Ga2": 0.35, "Ga3": 0.17}, "mean_basin_volumes_Å3": {"Sr": 18.7, "Au": 27.3, "Ga": 17.2, "Si": 21.9}}, "ground_state": {"method": "r²SCAN", "program": "our DFT code", "energy_above_hull_meV_per_atom": 38, "magnetic_order": "none"}, "run_times": {"this_property": ["Our DFT code, r²SCAN single point with Bader charges (10 atoms, 432 k-points): 38 s on 4 vCPUs (AMD EPYC)."]}}